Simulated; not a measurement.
{"fragment": "CH2C(CH)NH2", "formula": "C3H5N", "face": "β-Mo₂N(001)", "about": "Part of a network of reactions for the thermal atomic layer deposition of Mo2N on itself. The slab was cut from the crystal at rev-vdW-DF2's lattice (a = 4.244, c = 7.987 Å), and is 10.3 Å thick, with its lowest 67% of atoms held and Mo and N outermost. In rev-vdW-DF2 it had the lowest surface energy of 12 endings with the film's own formula, of 8 low-index faces that aren't polar, each in its smallest cell. In rev-vdW-DF2's tests of this slab with Cl, CO and an adatom, a finer k-mesh than the energies' moved an energy of adsorption by up to 0.03 eV (1.3%), a wider cell (where the site was the same) by 0.01 eV (0.4%), and more held layers by 0.01 eV (0.6%), where the percentages are of those energies' mean size. In rev-vdW-DF2 3.5% of the bulk crystal's phonon modes are imaginary, down to 125i cm⁻¹, so it may distort, though this slab didn't. By that functional's static energies this ending would take up more N wherever the film is stable, so a lone fragment here binds to a face that would probably be partly covered. Vibrations are taken on a rigid slab, so by the reduced mass the stretch of a bond to one of its N, other than H's, can be a quarter or more too low. The film is taken to be this form of the crystal, though it may grow in another, or be amorphous.", "method": "Plane-wave PAW DFT. rev-vdW-DF2 made the structures and vibrations, from starts that learned potentials proposed, and r²SCAN+rVV10, optB88-vdW and RPBE are single points on those structures. optB88-vdW is close kin to rev-vdW-DF2, so their agreement shows little, and RPBE has no dispersion, so it binds large fragments too weakly. A star marks what is adsorbed. Each fragment is alone in its cell on a clean face, where a film that grows is crowded and rough. Energies are electronic, with no zero-point energy unless they say so. The slab is Mo72N36, with its lowest 72 atoms held, in a cell of 1.08 nm² by 25 Å, with a dipole correction. Its k-mesh is 2×2 shifted for structures and 3×3 shifted for energies, which are extrapolated from a Gaussian smearing of 0.2 eV. Each energy had a search for lower electronic states. rev-vdW-DF2's also tested for a magnet, and the other methods have spin only where it found one. Free molecules and solids were relaxed in rev-vdW-DF2 too, in cells and meshes of their own, and each method has one cutoff for them and the slab. Atoms count as bonded within 1.22 times the sum of their covalent radii plus 0.1 Å, and hollows of different stacking aren't told apart. Wavenumbers are with the slab held still, so by the reduced mass the stretch of a bond to one of its atoms is too low, by up to about half where that atom is much the lighter.", "search": "The learned potential PET-MAD relaxed 112 starts, which were made by docking it at random sites. It then tried 64 changes to the lowest. Another learned potential relaxed 144 more starts. DFT relaxed 2 of the proposed structures.", "known_errors": ["Against 9 binding energies of H, O and small molecules on Ru, Rh and Ir, derived from measurements, the mean absolute error was 0.33 eV (29% of the mean size) in rev-vdW-DF2, 0.49 (43%) in r²SCAN+rVV10, 0.33 (29%) in optB88-vdW and 0.29 (25%) in RPBE. In rev-vdW-DF2, all of them were too strong. RPBE's error is mostly that of NH₃ and two alkanes, which it binds too weakly or not at all. In rev-vdW-DF2, 7 differences between them of over 0.2 eV (0.61 on average) were 25% off, and 100% had the right sign. So rev-vdW-DF2 missed our pass mark (0.2 eV and 25%, with differences under 50% off and 85% right in sign). Trends between faces are barely tested. No measured case had a halogen, a precursor or a large ligand, or was on Mo or a compound.", "A random 75 early fragments were searched again, about three times as hard and from another seed. In rev-vdW-DF2 that found a state over 0.1 eV lower (3% of a mean formation energy) in 6 of them, by at most 0.8 eV. The larger ones among them had had about 50 to 65 starts on PET-MAD, where later ones have 112."], "first_starts_that_became_something_else_on_PET-MAD": {"cyclo[C(NH2)CH2CH]*": 1}, "formation_energy_eV": {"reaction": "3 CH4(g) + NH3(g) → CH2C(CH)NH2* + 5 H2(g)", "rev-vdW-DF2": 1.36, "r²SCAN+rVV10": 1.64, "optB88-vdW": 1.4, "RPBE": 3.18, "range": "1.82 eV, 96% of their mean size (0.28 eV without RPBE)", "signs": "agree"}, "in_rev-vdW-DF2": {"bonded": "C to 2 Mo; H to 1 Mo; C to 1 Mo (×2); N to 1 Mo", "bonds_to_the_slab_Å": {"C1–Mo(s)": [2.14, 2.25], "H2–Mo(s)": [2.15], "C3–Mo(s)": [2.4], "C4–Mo(s)": [2.28], "N7–Mo(s)": [2.21]}, "own_bonds_Å": {"C1–H2": 1.15, "C1–C3": 1.44, "C3–C4": 1.43, "C4–H5": 1.09, "C4–H6": 1.09, "C3–N7": 1.45, "N7–H8": 1.03, "N7–H9": 1.02}, "bader_charge_e": -0.85, "bader_charges_e": {"C1": -0.54, "H2": -0.02, "C3": 0.16, "C4": -0.23, "H5": 0.04, "H6": 0.01, "N7": -1.05, "H8": 0.39, "H9": 0.38}, "work_function_eV": {"clean": 4.15, "with_it": 3.67}, "d_band_centre_of_the_bonded_atoms_when_clean_eV": -0.3, "largest_move_of_a_slab_atom_Å": 0.17, "wavenumbers_cm-1": "160 175 239 311 324 377 485 531 572 625 634 681 809 831 946 970 1077 1110 1240 1360 1428 1539 2507 3015 3095 3339 3435", "poses_and_their_eV_above_it_on_the_structures_mesh": [["C to 2 Mo; H to 1 Mo; C to 1 Mo (×2); N to 1 Mo", 0.0], ["C to 2 Mo (×2); C to 1 Mo; N to 1 Mo", 0.1]], "structure_Å": "C1 0.00 0.00 1.22; H2 -0.71 -0.74 1.73; C3 1.35 -0.11 1.72; C4 2.02 -1.30 2.12; H5 1.40 -2.14 2.42; H6 2.97 -1.21 2.66; N7 2.03 1.17 1.83; H8 1.42 1.88 2.27; H9 2.92 1.11 2.32; Mo(s) -0.83 -1.42 -0.31; Mo(s) -0.76 1.42 -0.20; Mo(s) 2.07 -1.39 -0.16; Mo(s) 2.17 1.53 -0.34"}, "doubts": ["Some of these results are doubtful; see the notes after them."], "notes_on_the_results": {"doubts": ["It had the program's warning on its electronic state: density in vacuum."]}, "run_times": ["a search for a fragment's poses with the learned potential PET-MAD (117 atoms): 444 s on 16 vCPUs (AMD EPYC).", "relaxations with a learned potential, and not DFT (117 atoms): 26 s on one shared H100.", "rev-vdW-DF2 relaxation of a slab, 3 runs (108 to 117 atoms): 56 to 247 s each on 16 vCPUs (AMD EPYC, Intel Xeon).", "rev-vdW-DF2 single point on a slab, with a search for lower electronic states, 3 runs (108 to 117 atoms): 35 to 769 s each on 16 vCPUs (AMD EPYC, Intel Xeon).", "r²SCAN+rVV10 single point on a slab, with a search for lower electronic states, 2 runs (108 to 117 atoms): 254 to 332 s each on 16 vCPUs (AMD EPYC, Intel Xeon).", "optB88-vdW single point on a slab, with a search for lower electronic states, 2 runs (108 to 117 atoms): 104 to 247 s each on 16 vCPUs (AMD EPYC, Intel Xeon).", "RPBE single point on a slab, with a search for lower electronic states, 2 runs (108 to 117 atoms): 102 to 180 s each on 16 vCPUs (AMD EPYC, Intel Xeon).", "rev-vdW-DF2 force constants of an adsorbate by finite differences in the DFT code, 2 runs (117 atoms): 525 to 1,600 s each on 16 vCPUs (AMD EPYC, Intel Xeon)."]}